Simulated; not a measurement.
{"formula": "Ga3Al", "space_group": "Cmmm", "property": "surface energy and work function", "of": {"face": "(0 1 0)", "termination": "half a plane of GaAl, with 2 Ga at 2.01 Å beneath it as cut"}, "method": {"name": "r²SCAN on a slab", "program": "dft", "known_error": "In our r²SCAN tests, work functions were 0.2 eV too low on average and up to 0.7 (37 faces of 16 crystals), and five elements' mean surface energies within 21% of measurement; compounds' are untested."}, "notes": ["The surface stress is rough: in our test on one face of a metal, it went from 0.8 to 1.9 N/m with the mesh and the thickness.", "The cut leaves half of one plane on each side, and a face that ends in a whole plane can have very different values.", "The cut breaks 29.3 Ga–Al (2.88 to 2.90 Å) and 23.4 Ga–Ga (2.88 Å) bonds per nm², for the two new faces together.", "The slab is bare and stoichiometric. A learned potential (PET-OMat) chose its cut and starting positions, from which r²SCAN relaxed it, with its middle held. A reconstruction may have been missed, and no other thickness was tried."], "structure": {"cell": {"a": 5.8, "b": 8.022, "c": 2.947}, "sites": [["Ga", "2a", 0, 0, 0], ["Ga", "4f", 0.25, 0.25, 0.5], ["Al", "2b", 0.5, 0, 0]], "relaxed_in": "r²SCAN", "starting_structure": "a calculated one from the Alexandria database", "slab": {"atoms": 32, "thickness_A": 16.0, "surface_cell": {"a": 2.95, "b": 11.6, "gamma": 90.0}}}, "values": {"surface_energy_J_per_m2": 0.59, "work_function_eV": 4.27, "tensile_surface_stress_averaged_over_directions_N_per_m": 1.6, "outer_atoms_move_out_from_slab_middle_A": {"Ga": -0.03, "Al": -0.51}}, "ground_state": {"method": "r²SCAN", "program": "dft", "energy_above_hull_meV_per_atom": 126, "magnetic_order": "none"}, "notes_on_the_results": {"notes": ["Another cut of this face gives 0.57 J/m², as the mean of its two sides.", "Another cut of this face gives 0.58 J/m², as the mean of its two sides."]}, "run_times": {"this_property": ["The learned potential PET-OMat, first guess at the structure, which DFT may not use (4 atoms): 12 s on 4 vCPUs (AMD EPYC).", "The learned potential PET-OMat, screening and relaxations of candidate slabs, 3 runs (at most 112 atoms): from 29 s (1 face) to 2.8 min (12 faces) on 16 vCPUs (AMD EPYC), summing to 3.8 min.", "r²SCAN relaxation in a fixed cell, 5 runs (cell with vacuum): from 9 s (12 atoms, 104 k-points, 4 steps) to 58 s (32 atoms, 52 k-points, 6 steps) on 16 vCPUs, summing to 3.2 min.", "r²SCAN single point, 6 runs: from 17 s (8 atoms, 1,615 k-points) to 49 s (28 atoms, 100 k-points, cell with vacuum) on 16 vCPUs, summing to 3.1 min.", "r²SCAN single point, 3 runs (4 atoms): from 32 s (2,800 k-points) to 35 s (3,230 k-points) on 4 vCPUs (Intel Xeon), summing to 1.7 min.", "Together these used 2.8 vCPU-hours.", "These runs were for 5 cuts of its faces together."]}}